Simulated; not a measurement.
{"formula": "AlV2O4", "space_group": "I4_1/amd", "property": "magnetic moments under pressure", "method": {"name": "r²SCAN+U (U = 1 eV on V), from cells of slightly less and more volume with the shape and atoms relaxed, at 0 K", "program": "dft", "known_error": "In our tests of r²SCAN on three strongly magnetic metals, the net moment's fall with pressure was within 12% of the measured one in two of them, but three times too small in YFe₂, and in 29 crystals whose d ln m/d ln V was 1 or more, another meta-GGA found no magnetic order in half, and typically differed by a factor of two in the rest."}, "notes": ["The remaining notes are on the crystal's structure and ground state.", "r²SCAN+U can choose the wrong magnetic order, or give one to a crystal that really has none."], "caution": "The crystal's structure or ground state is in some doubt; see the notes after the results.", "values": {"log_moment_slope_with_log_volume": 0.28, "hydrostatic_bulk_modulus_GPa": 215}, "structure": {"origin_choice": 2, "cell": {"a": 5.807, "c": 8.38}, "sites": [["Al", "4a", 0, 0.75, 0.125], ["V", "8d", 0, 0, 0.5], ["O", "16h", 0, -0.0014, 0.2494]], "relaxed_in": "r²SCAN+U (U = 1 eV on V)", "starting_structure": "a calculated one from the Materials Project"}, "ground_state": {"method": "r²SCAN+U", "program": "dft", "energy_above_hull_meV_per_atom": 0, "magnetic_order": "antiferromagnetic"}, "notes_on_the_results": {"notes": ["With 2% less and more volume (steps of 0.02 in ln V), and the shape and atoms relaxed, in the same magnetic order, the pressure changes by +4.47 and −4.11 GPa, which is a bulk modulus of 215 GPa. Each 1% of volume changes a by 0.33% and c by 0.35%.", "The integral of the spin density's size, which is 0.69 μB per atom, changes by −0.56% when squeezed and by +0.54% when stretched, so d ln m/d ln V is 0.28.", "The remaining notes are on the crystal's structure and ground state.", "The crystal comes out as a metal with its U, which suits insulators: a U favours moments, and an order of charges or orbitals that would open a gap can be missed."]}, "run_times": {"this_property": ["r²SCAN+U relaxation in a fixed cell, 5 runs (14 atoms, 7×7×7 k-mesh, spin-polarised): from 20 s (1 step) to 77 s (4 steps) on 16 vCPUs, summing to 3.9 min."]}}